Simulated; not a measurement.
{"formula": "Tb5CoSb2", "space_group": "Pnma", "property": "Bader charges", "method": {"name": "r²SCAN+rVV10, with Bader's analysis of the density", "program": "our DFT code", "known_error": "In our tests on ten compounds of lanthanides with 4f in the core, our DFT code's charge on the lanthanide was 0.03 to 0.08 e higher than VASP's, and no other element's differed by more."}, "notes": ["Sites are numbered by element in the order of the structure's list, and are given only where an element's atoms differ by 0.05 e or more.", "A Bader charge is not an oxidation state: in a salt it's usually smaller, and in an alloy it also counts how the atoms share the space.", "Our own script averages the atoms' charges, and gives any maximum of the density on a bond between two like atoms of a non-metal or metalloid to those atoms.", "The values leave out spin–orbit coupling.", "The remaining notes are on the crystal's structure and ground state.", "Tb is calculated as trivalent, with its 4f electrons held in the core, so their moment and levels are left out. Its PAW file is pslibrary's, regenerated with an added f projector that was set by agreement with VASP.", "r²SCAN+rVV10 can give a metal moments that are too large, or that the real one lacks, and can choose the wrong order."], "caution": "Some of these results are doubtful; see the notes after them.", "structure": {"cell": {"a": 12.129, "b": 8.737, "c": 7.872}, "sites": [["Tb", "4c", 0.0021, 0.25, 0.0447], ["Tb", "4c", 0.1956, 0.25, 0.6249], ["Tb", "4c", 0.2964, 0.25, 0.1549], ["Tb", "8d", 0.0645, 0.535, 0.3208], ["Co", "4c", 0.0106, 0.25, 0.4346], ["Sb", "8d", 0.1729, 0.0075, 0.9288]], "relaxed_in": "r²SCAN+rVV10", "starting_structure": "a calculated one from the Materials Project"}, "values": {"mean_charges_e": null}, "ground_state": {"method": "r²SCAN+rVV10", "program": "our DFT code", "energy_above_hull_meV_per_atom": 0, "magnetic_order_without_4f_moments": "antiferromagnetic"}, "notes_on_the_results": {"notes": ["A run for this analysis departs from the ground state's: a moment differs by 0.78 μB. So one of the two isn't converged, or they are in different states. For that reason its figures, which follow, don't count as the crystal's values.", "Bader charges, in e, as each element's mean: Tb +1.20, Co −2.24 and Sb −1.88.", "Where an element's atoms differ, their charges by site are: Tb1 +1.13, Tb2 +1.31, Tb3 +1.37 and Tb4 +1.09.", "The atoms' regions have mean volumes, in Å³, of: Tb 20.8, Co 28.8 and Sb 38.0."]}, "run_times": {"this_property": ["Our DFT code, r²SCAN+rVV10 single point with Bader charges (32 atoms, 120 k-points, spin-polarised): 33 min on 16 vCPUs (AMD EPYC).", "Our DFT code, r²SCAN+rVV10 single point with Bader charges (32 atoms, 120 k-points, spin-polarised): 31 min on 32 vCPUs (Intel Xeon).", "Together these used 25 vCPU-hours."]}}